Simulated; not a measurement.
{"formula": "AgInZrSe3", "space_group": "P2_1/m", "property": "electric field gradients and quadrupole couplings", "method": {"name": "r²SCAN+rVV10", "program": "dft", "known_error": "In our tests on 74 crystals, 83 quadrupole couplings of various elements lay typically 10% from the measured ones, and within 25% four times in five, though small ones can be far off."}, "notes": ["The gradients are for atoms at rest. Vzz is the tensor's principal value of largest size. A coupling is the size of eQVzz/h, for the isotope's tabulated quadrupole moment Q (Stone, IAEA, INDC(NDS)-0833, 2021). A site's number counts its element's sites in the structure's order.", "Spin–orbit coupling is left out, which can move the gradients at and beside In. In our tests it moved some heavy elements' by next to nothing, and Bi's in Bi₂Se₃ by over half.", "The remaining notes are on the crystal's structure and ground state.", "r²SCAN+rVV10 puts Cu's and Ag's filled d levels too high, so such a compound's gap is typically 0.6 to 1.1 eV too narrow, and can close."], "values": {"sites": {"Ag": {"Vzz_1e21_V_per_m2": -0.89, "asymmetry": 0.21}, "In": {"Vzz_1e21_V_per_m2": 2.65, "asymmetry": 0.53, "Vzz_axis": "at 67° to its shortest bond (to Se)", "isotope": "115In", "quadrupole_coupling_size_MHz": 49.5, "highest_NQR_line_MHz": 8.07}, "Zr": {"Vzz_1e21_V_per_m2": -4.05, "asymmetry": 0.59, "isotope": "91Zr", "quadrupole_coupling_size_MHz": 17.2, "highest_NQR_line_MHz": 4.88}, "Se1": {"Vzz_1e21_V_per_m2": 12.2, "asymmetry": 0.12}, "Se2": {"Vzz_1e21_V_per_m2": -4.98, "asymmetry": 0.18}, "Se3": {"Vzz_1e21_V_per_m2": 12.9, "asymmetry": 0.26}}}, "structure": {"cell": {"a": 8.455, "b": 3.914, "c": 9.427, "beta": 107}, "sites": [["Ag", "2e", 0.0712, 0.25, 0.1065], ["In", "2e", 0.2279, 0.25, 0.7668], ["Zr", "2e", 0.6863, 0.25, 0.6592], ["Se", "2e", 0.1137, 0.25, 0.3895], ["Se", "2e", 0.5451, 0.25, 0.3543], ["Se", "2e", 0.7366, 0.25, 0.9509]], "relaxed_in": "r²SCAN+rVV10", "starting_structure": "a calculated one from the Alexandria database"}, "ground_state": {"method": "r²SCAN+rVV10", "program": "dft", "energy_above_hull_meV_per_atom": 110, "magnetic_order": "none"}, "notes_on_the_results": {"notes": ["By Löwdin's projections, In's p orbital along the axis of Vzz holds 0.31 electrons, and the two across it 0.36 each on average. These counts move charge from anions to cations, so they compare only between sites with like neighbours, and to about 0.03 electron. In our tests an imbalance of under 0.2 electron followed the gradient poorly."]}, "run_times": {"this_property": ["r²SCAN+rVV10 single point with electric field gradients (12 atoms, 140 k-points): 8 s on 16 vCPUs (AMD EPYC).", "r²SCAN+rVV10 single point (12 atoms, 140 k-points): 15 s on 16 vCPUs (AMD EPYC).", "Together these used 6.1 vCPU-minutes."]}}